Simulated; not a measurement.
{"property": "hyperfine couplings of a paramagnetic defect, as ESR and ENDOR would see them", "host": "wurtzite ZnO", "formula": "ZnO", "defect": "a vacancy of Zn", "symbol": "v_Zn", "charge": 1, "spin_S": "3/2", "method": "Every coupling is calculated by DFT, and not measured, in the plane-wave PAW program VASP 6.6.1 (a patched build), with the tensors as in Szász, Hornos, Marsman and Gali (Phys. Rev. B 88, 075202). Each is under its method's name: the screened hybrid HSE06; DD-PBE0, an unscreened hybrid with a share of 1/ε∞ = 0.229 of exact exchange (with ε∞ from r²SCAN in our DFT code); the meta-GGA r²SCAN; or the GGA PBEsol. With less exact exchange a trapped carrier tends to spread further. The cell has 140 sites, on r²SCAN's lattice from our DFT code, with the Γ point alone, a cutoff of 400 eV and the PAW files O and Zn_GW. The starting structure and the spin came from an earlier search over sites, shapes and spins, in r²SCAN and HSE06 in our DFT code. HSE06 relaxed it at that spin, aiming at forces under 0.05 eV/Å. Each method was then made self-consistent at that one structure and spin, from HSE06's orbitals. To show the one k-point's error, which is probably smaller in the hybrids, PBEsol was also run on a 2×2×2 Monkhorst–Pack mesh. The contact term includes VASP's perturbative term for the core's polarisation at O, which VASP finds with a GGA's potential in every method. It leaves out the frozen core's polarisation at Zn. No zero-field splitting is given, since this method can't give one for spins on heavier atoms or on separate anions. The calculation is scalar-relativistic, with no spin–orbit coupling, and so has no g shift and no orbital term. It has no vibrations either. Nuclear spins, moments and abundances are from EasySpin's table, after Stone (IAEA INDC(NDS)-0658 and 0650). For Zn the quadrupole moment is from Stone's later table (INDC(NDS)-0833).", "lab_check": "For nuclei other than transition-metal guests' own, the method passed its check against 73 measured couplings of 45 centres: HSE06's median error in a coupling's size was 7%, with 65 within 30%. DD-PBE0's was 7%, r²SCAN's 10% and PBEsol's 19%. HSE06's median error in 16 measured quadrupole couplings' sizes was 8%, and 58 of 71 centres had the point group of their source's model. Signs weren't checked, and many of the measured values were read from abstracts or from others' tables. Another 8 measured centres have no finished calculation.", "known_error": "In tests in HSE06 on a few centres, the largest coupling of the atom with the most spin changed by up to 7% in a cell twice as large (5 centres, in SiC, AlN, Si₃N₄ and HfO₂), by up to 3% with a higher cutoff and finer grids (9 centres), and by under 1% when relaxed further (10). In the first two of those tests, weaker couplings changed by up to 11% and 6%. All of those were at the Γ point. For five more centres in smaller cells of InGaZnO₄, In₂O₃ and ZnO, three of them at a mean-value point, the higher cutoff and finer grids changed none by over 4%. In narrower gaps the spin reaches further, and the errors are larger: for Se⁺ in Si, in PBEsol, 512 sites on a mesh changed the nearest Si's coupling by about 20%, and a weaker one by over a factor of two. Each PAW file was tested on a few small radicals or free ions, against all-electron X2C in PySCF in the same functional, with the coupling's operator by our own code. Each isotope below has VASP's error in a for the worst test with s-like spin, and for the worst with pure p or d spin, whose a comes from polarisation alone, where there was such a test. Those errors are percentages of the all-electron HSE06 value, and a positive one lies on the side away from zero. With p or d spin, much of r²SCAN's and PBEsol's difference from HSE06 in a is this error in the core's treatment, so b and the atoms' spins compare the functionals more fairly. The field gradients weren't tested in that way. Quadrupole couplings of B, Zn, Ga, Ge and In may be somewhat off. Searching 61 defects again, with three times the random moves, found a lower state at 7 of their 183 stable charges (4%).", "definitions": "Couplings are for H = S·A·I, with the state's whole spin S, and include the sign of the isotope's magnetic moment. The isotropic part a is the contact term. The axial part b is half of the dipolar principal value of largest size, so an axial tensor has a + 2b along its axis and a − b across it. At g = 2, 28.0 MHz splits a line by 1 mT. Vzz is the electric field gradient's principal value of largest size, and η is |Vxx − Vyy|/|Vzz|. In the methods other than HSE06, b and Vzz are from the principal values whose axes lie nearest to HSE06's. An atom's spin is the net spin, in electrons, of all the space that is nearer to it than to any other atom, so a vacancy's is shared among its neighbours. The parts by angular momentum are those within its PAW sphere, which misses much of a diffuse orbital and can take in some of a neighbour's. Places are in Å from the defect's middle. They and the axes are in the Cartesian frame of the primitive cell below. A small v is a vacancy.", "notes": ["In PBEsol on the mesh a level is partly filled, or a filled one lies above an empty one, so there the state isn't a gapped ground state at this spin."], "structure_in_HSE06": {"in_words": "A 4-fold site of Zn is empty.", "atoms_as_element_x_y_z_spin": ["O 0.00 0.00 1.98 0.12", "O 1.81 1.05 -0.71 0.84", "O 0.00 -2.10 -0.71 0.84", "O -1.82 1.05 -0.71 0.84"]}, "spin_on_all_atoms_by_element": {"HSE06": {"O": 2.94, "Zn": 0.06}, "DD-PBE0": {"O": 2.93, "Zn": 0.07}, "r²SCAN": {"O": 2.75, "Zn": 0.25}, "PBEsol": {"O": 2.6, "Zn": 0.4}, "PBEsol on the mesh": {"O": 2.6, "Zn": 0.4}}, "isotopes": {"¹⁷O": {"I": "5/2", "γ/2π_MHz/T": -5.774, "Q_barn": -0.0256, "natural_abundance_percent": 0.038, "tests_on_radicals": {"with s-like spin": {"all_electron_a_in_HSE06_MHz": -275, "VASP's_error_percent": {"HSE06": 3, "r²SCAN": 15, "PBEsol": 6}}, "with pure p spin": {"all_electron_a_in_HSE06_MHz": -58.8, "VASP's_error_percent": {"HSE06": 5, "r²SCAN": 69, "PBEsol": 19}}, "VASP's_error_in_b_in_HSE06_percent": 2}}, "⁶⁷Zn": {"I": "5/2", "γ/2π_MHz/T": 2.669, "Q_barn": 0.122, "natural_abundance_percent": 4.1, "tests_on_radicals": {"with s-like spin": {"all_electron_a_in_HSE06_MHz": 577, "VASP's_error_percent": {"HSE06": -2, "r²SCAN": -1, "PBEsol": 0}}, "VASP's_error_in_b_in_HSE06_percent": 3}}}, "about_the_shells": "No symmetry was imposed on the runs. The approximate point group has those of the crystal's operations that keep the nearby atoms within 0.07 Å (0.2 Å in a flexible network, if its bonds match), and the main spins and their couplings within 15%, in HSE06 or on a mesh if one was run. Spins and tensors are averaged over it, since the supercell and its k-point often have less symmetry than the defect. Where they split like nuclei by more than that, the group found is too low. A shell is the nuclei of one element that lie about as far from the defect's middle and whose principal values match within about 5% of the largest, by symmetry or by chance. Its values are their mean, and its place, neighbours and axis are those of one of them. Only the defect's own atoms, those with the most spin and the most strongly coupled are given, and none that lies nearly as close to the defect's image in the next cell. The values are for one frozen structure, whose spin can be gathered on fewer atoms than ESR finds. A real centre that hops or tunnels between like distortions shows their average, and one on another of the host's sites may differ.", "approximate_point_group": "C3v", "shells": [{"nucleus": "¹⁷O", "count": 3, "role": "the one with the most spin in HSE06", "place_Å": "1.81 1.05 -0.71", "neighbours": "3 Zn at 2.00 to 2.01 Å", "spin_on_each_atom": {"HSE06": 0.845, "DD-PBE0": 0.829, "r²SCAN": 0.575, "PBEsol": 0.428, "PBEsol on the mesh": 0.462}, "spin_in_its_sphere_in_HSE06": {"s": 0.013, "p": 0.672}, "isotropic_a_MHz": {"HSE06": -17.7, "DD-PBE0": -16.9, "r²SCAN": -23.3, "PBEsol": -5.82, "PBEsol on the mesh": -6.42}, "core's_part_of_a_in_HSE06_MHz": 35.6, "axial_b_MHz": {"HSE06": -41.2, "DD-PBE0": -40.6, "r²SCAN": -27.6, "PBEsol": -17.8, "PBEsol on the mesh": -20.3}, "principal_values_in_HSE06_MHz": [-100, 23.5, 23.5], "axis_of_b_in_HSE06": "0.81 0.47 -0.37", "quadrupole_coupling_eQVzz/h_MHz": {"HSE06": -13.1, "DD-PBE0": -12.8, "r²SCAN": -6.82, "PBEsol": -2.51, "PBEsol on the mesh": -3.54}, "η_in_HSE06": 0.0}, {"nucleus": "¹⁷O", "count": 1, "place_Å": "0.00 0.00 1.98", "from_the_nearest_atom_with_the_most_spin_Å": 3.41, "neighbours": "3 Zn at 1.91 Å", "spin_on_each_atom": {"HSE06": 0.116, "DD-PBE0": 0.13, "r²SCAN": 0.206, "PBEsol": 0.175, "PBEsol on the mesh": 0.183}, "spin_in_its_sphere_in_HSE06": {"s": 0.003, "p": 0.105}, "isotropic_a_MHz": {"HSE06": -6.78, "DD-PBE0": -6.93, "r²SCAN": -10.2, "PBEsol": -3.92, "PBEsol on the mesh": -4.02}, "core's_part_of_a_in_HSE06_MHz": 5.69, "axial_b_MHz": {"HSE06": -5.59, "DD-PBE0": -6.27, "r²SCAN": -8.87, "PBEsol": -6.33, "PBEsol on the mesh": -6.93}, "principal_values_in_HSE06_MHz": [-18.0, -1.19, -1.19], "axis_of_b_in_HSE06": "0.00 0.00 1.00", "quadrupole_coupling_eQVzz/h_MHz": {"HSE06": 1.07, "DD-PBE0": 0.83, "r²SCAN": -0.2, "PBEsol": 0.84, "PBEsol on the mesh": 0.75}, "η_in_HSE06": 0.0}, {"nucleus": "⁶⁷Zn", "count": 6, "place_Å": "3.31 -0.05 0.05", "from_the_nearest_atom_with_the_most_spin_Å": 2.0, "neighbours": "4 O at 1.94 to 2.00 Å", "spin_on_each_atom": {"HSE06": 0.005, "DD-PBE0": 0.006, "r²SCAN": 0.012, "PBEsol": 0.018, "PBEsol on the mesh": 0.017}, "spin_in_its_sphere_in_HSE06": {"s": -0.005, "p": -0.006, "d": 0.016}, "isotropic_a_MHz": {"HSE06": -6.28, "DD-PBE0": -6.3, "r²SCAN": -6.87, "PBEsol": -5.46, "PBEsol on the mesh": -5.39}, "axial_b_MHz": {"HSE06": -0.6, "DD-PBE0": -0.63, "r²SCAN": -0.67, "PBEsol": -0.55, "PBEsol on the mesh": -0.65}, "principal_values_in_HSE06_MHz": [-7.49, -5.92, -5.43], "axis_of_b_in_HSE06": "-0.02 0.59 0.81", "quadrupole_coupling_eQVzz/h_MHz": {"HSE06": 13.8, "DD-PBE0": 13.7, "r²SCAN": 10.5, "PBEsol": 8.75, "PBEsol on the mesh": 9.26}, "η_in_HSE06": 0.3}, {"nucleus": "⁶⁷Zn", "count": 3, "place_Å": "1.61 0.93 -2.71", "from_the_nearest_atom_with_the_most_spin_Å": 2.01, "neighbours": "4 O at 1.94 to 2.01 Å", "spin_on_each_atom": {"HSE06": 0.009, "DD-PBE0": 0.009, "r²SCAN": 0.018, "PBEsol": 0.023, "PBEsol on the mesh": 0.023}, "spin_in_its_sphere_in_HSE06": {"s": -0.005, "p": -0.005, "d": 0.019}, "isotropic_a_MHz": {"HSE06": -6.39, "DD-PBE0": -6.41, "r²SCAN": -7.29, "PBEsol": -5.72, "PBEsol on the mesh": -5.55}, "axial_b_MHz": {"HSE06": 0.76, "DD-PBE0": 0.79, "r²SCAN": 0.92, "PBEsol": 0.81, "PBEsol on the mesh": 0.86}, "principal_values_in_HSE06_MHz": [-7.22, -7.09, -4.86], "axis_of_b_in_HSE06": "0.56 0.32 0.76", "quadrupole_coupling_eQVzz/h_MHz": {"HSE06": 14.5, "DD-PBE0": 14.3, "r²SCAN": 10.1, "PBEsol": 8.32, "PBEsol on the mesh": 8.24}, "η_in_HSE06": 0.24}, {"nucleus": "¹⁷O", "count": 6, "place_Å": "3.23 3.73 -0.63", "from_the_nearest_atom_with_the_most_spin_Å": 3.04, "neighbours": "4 Zn at 1.95 to 1.98 Å", "spin_on_each_atom": {"HSE06": 0.03, "DD-PBE0": 0.032, "r²SCAN": 0.042, "PBEsol": 0.042, "PBEsol on the mesh": 0.043}, "spin_in_its_sphere_in_HSE06": {"s": 0.001, "p": 0.028}, "isotropic_a_MHz": {"HSE06": -1.12, "DD-PBE0": -1.02, "r²SCAN": -1.34, "PBEsol": -0.17, "PBEsol on the mesh": -0.62}, "core's_part_of_a_in_HSE06_MHz": 1.57, "axial_b_MHz": {"HSE06": -1.9, "DD-PBE0": -1.99, "r²SCAN": -2.24, "PBEsol": -1.87, "PBEsol on the mesh": -2.06}, "principal_values_in_HSE06_MHz": [-4.92, 0.81, 0.76], "axis_of_b_in_HSE06": "0.62 0.78 -0.09", "quadrupole_coupling_eQVzz/h_MHz": {"HSE06": -0.62, "DD-PBE0": -0.64, "r²SCAN": -0.63, "PBEsol": -0.48, "PBEsol on the mesh": -0.52}, "η_in_HSE06": 0.35}, {"nucleus": "⁶⁷Zn", "count": 3, "place_Å": "1.58 0.91 2.58", "from_the_nearest_atom_with_the_most_spin_Å": 3.29, "neighbours": "4 O at 1.91 to 2.00 Å", "spin_on_each_atom": {"HSE06": 0.0, "DD-PBE0": 0.001, "r²SCAN": 0.01, "PBEsol": 0.014, "PBEsol on the mesh": 0.014}, "spin_in_its_sphere_in_HSE06": {"s": -0.001, "p": -0.001, "d": 0.003}, "isotropic_a_MHz": {"HSE06": -1.74, "DD-PBE0": -1.89, "r²SCAN": -4.18, "PBEsol": -3.1, "PBEsol on the mesh": -2.9}, "axial_b_MHz": {"HSE06": -0.15, "DD-PBE0": -0.18, "r²SCAN": -0.51, "PBEsol": -0.45, "PBEsol on the mesh": -0.46}, "principal_values_in_HSE06_MHz": [-2.04, -1.68, -1.49], "axis_of_b_in_HSE06": "-0.50 0.87 0.00", "quadrupole_coupling_eQVzz/h_MHz": {"HSE06": -9.66, "DD-PBE0": -9.45, "r²SCAN": -8.1, "PBEsol": -8.39, "PBEsol on the mesh": -8.32}, "η_in_HSE06": 0.29}, {"nucleus": "⁶⁷Zn", "count": 3, "place_Å": "-4.86 2.80 0.00", "from_the_nearest_atom_with_the_most_spin_Å": 3.58, "neighbours": "4 O at 1.96 to 1.98 Å", "spin_on_each_atom": {"HSE06": -0.001, "DD-PBE0": -0.001, "r²SCAN": 0.002, "PBEsol": 0.004, "PBEsol on the mesh": 0.004}, "spin_in_its_sphere_in_HSE06": {"p": -0.001, "d": 0.001}, "isotropic_a_MHz": {"HSE06": -0.63, "DD-PBE0": -0.66, "r²SCAN": -1.49, "PBEsol": -1.47, "PBEsol on the mesh": -1.24}, "axial_b_MHz": {"HSE06": 0.05, "DD-PBE0": 0.05, "r²SCAN": 0.1, "PBEsol": 0.1, "PBEsol on the mesh": 0.11}, "principal_values_in_HSE06_MHz": [-0.71, -0.64, -0.54], "quadrupole_coupling_eQVzz/h_MHz": {"HSE06": -1.49, "DD-PBE0": -1.46, "r²SCAN": -0.85, "PBEsol": -0.78, "PBEsol on the mesh": -0.71}, "η_in_HSE06": 0.46}, {"nucleus": "⁶⁷Zn", "count": 6, "place_Å": "6.48 0.00 0.00", "from_the_nearest_atom_with_the_most_spin_Å": 4.84, "neighbours": "4 O at 1.96 to 1.98 Å", "spin_on_each_atom": {"HSE06": 0.001, "DD-PBE0": 0.001, "r²SCAN": 0.003, "PBEsol": 0.005, "PBEsol on the mesh": 0.005}, "spin_in_its_sphere_in_HSE06": {"d": 0.001}, "isotropic_a_MHz": {"HSE06": -0.53, "DD-PBE0": -0.56, "r²SCAN": -1.36, "PBEsol": -1.34, "PBEsol on the mesh": -1.03}, "axial_b_MHz": {"HSE06": 0.09, "DD-PBE0": 0.1, "r²SCAN": 0.11, "PBEsol": 0.11, "PBEsol on the mesh": 0.15}, "principal_values_in_HSE06_MHz": [-0.66, -0.59, -0.34], "axis_of_b_in_HSE06": "0.81 -0.48 0.34", "quadrupole_coupling_eQVzz/h_MHz": {"HSE06": 2.1, "DD-PBE0": 2.1, "r²SCAN": 1.71, "PBEsol": 1.48, "PBEsol on the mesh": 1.57}, "η_in_HSE06": 0.95}], "agreement_between_methods": {"about": "Each is against HSE06. The overlap is 1 − Σ|s − s′|/Σ(|s| + |s′|) over all atoms, and is 1 where their spins are the same. The counts and the mean are over the shells above that have a principal value of 5 MHz or more in HSE06, and the mean is of the changes' sizes, in the principal value whose axis lies nearest to that of HSE06's largest. DD-PBE0 has nearly HSE06's share of exact exchange in this host, so their agreement is little test.", "DD-PBE0": {"overlap_of_the_atoms'_spins": 0.98, "shells_with_the_same_sign_of_a": "4 of 4", "same_strongest_shell": true, "mean_change_in_the_largest_principal_value_percent": 3}, "r²SCAN": {"overlap_of_the_atoms'_spins": 0.73, "shells_with_the_same_sign_of_a": "4 of 4", "same_strongest_shell": true, "mean_change_in_the_largest_principal_value_percent": 24}, "PBEsol": {"overlap_of_the_atoms'_spins": 0.59, "shells_with_the_same_sign_of_a": "4 of 4", "same_strongest_shell": true, "mean_change_in_the_largest_principal_value_percent": 23}}, "host_crystal": {"space_group": "P6_3mc", "primitive_cell_Å": ["3.2354 0.0000 0.0000", "-1.6177 2.8020 0.0000", "0.0000 0.0000 5.2115"], "supercell_matrix": [[2, 4, -1], [1, -3, -1], [-4, -3, -1]], "nearest_image_Å": 12.4}, "run_times": ["a rough start in PBEsol or PBEsol+U, an HSE06 relaxation, and the couplings in HSE06 and then in the three other methods, and in PBEsol on a mesh, in VASP (139 atoms): 4,351 s on 32 vCPUs (Intel Xeon)."]}